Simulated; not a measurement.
{"formula": "Mn2Al13", "space_group": "P-1", "property": "Bader charges", "method": {"name": "r²SCAN, with Bader's analysis of the density", "program": "our DFT code", "known_error": "In our tests on over 100 crystals, our DFT code's and VASP's mean charges of an element differed by 0.01 e in the median, and by about 0.3 e at most, in perchlorates, where our DFT code's match a calculation with all the electrons."}, "notes": ["Sites are numbered by element in the order of the structure's list, and are given only where an element's atoms differ by 0.05 e or more.", "A Bader charge is not an oxidation state: in a salt it's usually smaller, and in an alloy it also counts how the atoms share the space.", "Our own script averages the atoms' charges, and gives any maximum of the density on a bond between two like atoms of a non-metal or metalloid to those atoms.", "Electrons between the atoms, as in an electride, count as an atom's unless the density has a maximum there.", "The remaining notes are on the crystal's structure and ground state.", "r²SCAN can give a metal moments that are too large, or that the real one lacks, and can choose the wrong order."], "values": {"mean_charges_e": {"Mn": -2.25, "Al": 0.35}, "charges_of_unlike_sites_e": {"Al1": 0.57, "Al2": 0.23, "Al3": 0.61, "Al4": -0.23, "Al5": 0.58, "Al6": 0.26, "Al7": 0.5}, "mean_basin_volumes_Å3": {"Mn": 22.2, "Al": 14.6}}, "structure": {"cell": {"a": 4.904, "b": 6.895, "c": 7.454, "alpha": 73.02, "beta": 88.75, "gamma": 76.1}, "sites": [["Mn", "2i", 0.1771, 0.3201, 0.9459], ["Al", "1a", 0, 0, 0], ["Al", "2i", 0.0292, 0.7169, 0.3533], ["Al", "2i", 0.1651, 0.3323, 0.2803], ["Al", "2i", 0.2807, 0.9121, 0.5468], ["Al", "2i", 0.3167, 0.6705, 0.9355], ["Al", "2i", 0.4018, 0.4756, 0.6631], ["Al", "2i", 0.4822, 0.9668, 0.1871]], "relaxed_in": "r²SCAN", "starting_structure": "a calculated one from the Alexandria database"}, "ground_state": {"method": "r²SCAN", "program": "our DFT code", "energy_above_hull_meV_per_atom": 62, "magnetic_order": "antiferromagnetic"}, "run_times": {"this_property": ["Our DFT code, r²SCAN single point with Bader charges (30 atoms, 210 k-points, spin-polarised): 1.8 min on 16 vCPUs (AMD EPYC)."]}}